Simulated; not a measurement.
{"formula": "OsTe2", "space_group": "Pnnm", "property": "point defect", "of": {"defect": "F on Te's site"}, "method": {"name": "HSE06 supercell at one k-point, with the atoms held where r²SCAN left them after a search in PBEsol, and corrected for its size", "program": "VASP 6.6.1, with our DFT code for the band gap and the permittivities, and pydefect 0.10.1 for the correction"}, "notes": ["Charges from +1 to −3 were calculated, in a supercell of 48 atoms whose images lie 10.6 Å apart. There, at one mean-value k-point, away from Γ, VASP relaxed 22 defect structures with PBEsol, and then, with r²SCAN, the best at each charge that the defect held. A relaxation stops, often at its first step in the second functional, once it is predicted to gain under 4 meV more in the first or 8 meV in the second, and that gain is counted. One that runs out of steps may have up to 50 meV left. The size correction (after Kumagai and Oba) uses a static permittivity of 18 to 27 by axis.", "Only the nearest neighbours are listed, so longer bonds may be left out."], "caution": "The crystal's structure or ground state is in some doubt; see the notes after the results.", "structure": {"cell": {"a": 5.32, "b": 6.436, "c": 4.072}, "sites": [["Os", "2a", 0, 0, 0], ["Te", "4g", 0.2224, 0.367, 0]], "relaxed_in": "r²SCAN", "starting_structure": "a calculated one from the Materials Cloud three-dimensional crystals database, as copied in the data set Massive Atomic Diversity"}, "values": {"host_band_gap_eV": 1.12, "stable_charges": [1, 0, -1], "transition_levels": [{"charges": "+1/0", "above_valence_band_eV": 0.29, "below_conduction_band_eV": 0.83}, {"charges": "0/-1", "above_valence_band_eV": 0.55, "below_conduction_band_eV": 0.58}]}, "ground_state": {"method": "r²SCAN", "program": "our DFT code", "energy_above_hull_meV_per_atom": 0, "magnetic_order": "none"}, "notes_on_the_results": {"notes": ["VASP then ran HSE06 on three of the defect's structures and on the perfect cell, with the atoms held. Those are the states that were stable in r²SCAN or might become so, and the hybrid hasn't tested any other charge. The valence-band top is the perfect cell's highest level, moved by r²SCAN's step from its k-point to the true top, and the gap of 1.1 eV is HSE06's by our DFT code. These values leave out spin–orbit coupling, which narrows the ground state's gap by 0.03 eV.", "As the Fermi level rises through the gap, the defect's charge goes from +1 to 0, then −1. (+1/0) lies 0.29 eV above the valence-band top and 0.83 eV below the conduction-band bottom. (0/−1) lies 0.55 eV above the valence-band top and 0.58 eV below the conduction-band bottom.", "Counting from the valence-band top, the study from r²SCAN's energies, in the same gap, has (+1/0) at 0.37 eV; (0/−1) at 0.57 eV.", "At a charge of +1, it has 1 Os at 2.16 Å, where Te had 3 Os at 2.65 Å and 1 Te at 2.92 Å (of which 2 Os are now 2.92 to 3.08 Å away and 1 Te is now 3.21 Å away), and lies 0.5 Å off the site. At a charge of 0, with one unpaired electron and 85% of the atoms' spin on one Te and three Os, it has 1 Os at 2.13 Å, where Te had 3 Os at 2.65 Å and 1 Te at 2.92 Å (of which 2 Os are now 3.01 Å away and 1 Te is now 3.13 Å away), and lies 0.6 Å off the site. At a charge of −1, it has 1 Os at 2.14 Å, where Te had 3 Os at 2.65 Å and 1 Te at 2.92 Å (of which 2 Os are now 2.93 to 2.97 Å away and 1 Te is now 3.17 Å away), and lies 0.6 Å off the site.", "The remaining notes are on the crystal's structure and ground state.", "Without spin–orbit coupling, a narrow gap in r²SCAN of a compound of Sb, Te, Hg or Tl can be too wide as well as too narrow."], "on_the_method": {"known_error": "Twenty donors' levels were 0.13 eV from measured ones on average, but the eight deeper than 0.1 eV were 0.3 off and the worst 1.2."}}, "run_times": {"this_property": ["Our DFT code, r²SCAN single point (6 atoms, 72 k-points): 5 s on 4 vCPUs (AMD EPYC).", "Our DFT code, HSE06 single point with band energies (6 atoms, 128 k-points, bands at 6 k-points): 76 s on 16 vCPUs (Intel Xeon).", "Our DFT code, HSE06 single point (6 atoms, 128 k-points): 75 s on 16 vCPUs (Intel Xeon).", "Our DFT code, r²SCAN single point with band energies (6 atoms, 180 k-points, bands at 4 k-points): 7 s on 4 vCPUs (AMD EPYC).", "Our DFT code, r²SCAN DFPT Γ-point phonons, permittivity and Born charges with their ground state (6 atoms, 160 k-points, further k-points of its own for the field's response): 35 s on 16 vCPUs (AMD EPYC).", "pydefect, finite-size charge corrections, 26 runs: 1 to 4 s each on 4 vCPUs, summing to 74 s.", "Its runs, timed or not, include those on the perfect crystal, and the semilocal search for the defect's structures."]}}